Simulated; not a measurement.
{"formula": "Pd6AgAu", "space_group": "C2/m", "property": "plasma frequency and Fermi velocity", "method": {"name": "r²SCAN", "program": "The DFT code and BoltzTraP2 26.3.1", "known_error": "In our tests on 28 metals, its plasma frequencies missed the measured ones by 13% in the median and were mostly too high, most of all in the magnets Fe and FeSn, at 1.7 and 2.6 times the measured."}, "notes": ["BoltzTraP2 interpolated the bands from 10918 irreducible k-points. The sums over the Fermi surface are at 300 K, without spin–orbit coupling. The plasma frequency is Drude's, unscreened. All electrons are taken to have one mean free path λ, which isn't calculated. Correlations that make electrons heavier are left out.", "These are the figures of the magnetic order that is given, and can change much with that order."], "caution": "Some of these results are doubtful; see the notes after them.", "structure": {"cell": {"a": 8.871, "b": 3.957, "c": 7.899, "beta": 116.45}, "sites": [["Pd", "4i", 0.2499, 0, 0.3743], ["Pd", "4i", 0.2503, 0, 0.8758], ["Pd", "4i", 0.4997, 0, 0.2492], ["Ag", "2a", 0, 0, 0], ["Au", "2c", 0, 0, 0.5]], "relaxed_in": "r²SCAN", "starting_structure": "a calculated one from the Alexandria database"}, "values": {"plasma_frequency_eV": 4.45, "rms_fermi_velocity_1e5_m_per_s": 3.43, "resistivity_times_mean_free_path_1e-16_ohm_m2": 11.6, "lowest_plasma_frequency_eV": 4.02, "highest_plasma_frequency_eV": 4.68, "resistivity_times_mean_free_path_along_best_axis_1e-16_ohm_m2": 10.6, "resistivity_times_mean_free_path_along_worst_axis_1e-16_ohm_m2": 14.2, "spin_polarisation_of_current_percent": 20}, "ground_state": {"method": "r²SCAN", "program": "dft", "energy_above_hull_meV_per_atom": 11, "magnetic_order": "ferromagnetic", "kind_of_order_is_decided_in_this_method": false}, "notes_on_the_results": {"notes": ["The plasma frequency is 4.68 eV along c, 4.62 along b and 4.02 normal to the bc plane, with a root mean square of 4.45.", "The resistivity times λ is 10.6 × 10⁻¹⁶ Ω m² at 2° from c, 10.7 along b and 14.2 at 2° from the normal to the bc plane, with a harmonic mean of 11.6.", "The mean plasma frequency is 3.45 eV for the majority spin and 2.81 eV for the minority spin, which add in squares. In these sums the two spins have 0.18 and 0.81 states per eV and atom, with root-mean-square velocities of 6.19 and 2.40 × 10⁵ m/s. With one relaxation time, the current's spin polarisation is 20%, in favour of the majority spin.", "These figures aren't quite converged: between the two densest k-meshes that were used, the lowest, the middle and the highest plasma frequency differ by 0.10, 0.14 and 0.18 eV, and their root mean square by 3%.", "The remaining notes are on the crystal's structure and ground state.", "The magnetic order is undecided, since the lowest states are too close to rank with confidence. DFT often gives a metal weak moments that the real one lacks, so this one's may not be real."]}, "run_times": {"this_property": ["r²SCAN single point with band energies, 39 runs (8 atoms, 800 k-points, spin-polarised): from 20 s (bands at 455 k-points) to 1.7 min (bands at 320 k-points) on 16 vCPUs, summing to 30 min.", "BoltzTraP2, band interpolation and Boltzmann transport, 3 runs (8 atoms, 18 bands): from 21 s (163 irreducible k-points) to 42 s (1,363 irreducible k-points) on 4 vCPUs (AMD EPYC), summing to 88 s.", "BoltzTraP2, band interpolation and Boltzmann transport, 2 runs (8 atoms, 18 bands): 86 s (3,727 irreducible k-points) and 6.5 min (10,918 irreducible k-points) on 32 vCPUs (AMD EPYC).", "Together these used 12 vCPU-hours."]}}